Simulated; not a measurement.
{"formula": "Lu6IrO12", "space_group": "R-3", "property": "shifts of the vibrations at Γ with pressure", "method": {"name": "harmonic modes at Γ, from force constants by displacements in r²SCAN, in cells with 2% less and more volume, with the shape and atoms relaxed, in the same magnetic order", "program": "The DFT code, with our own scripts for the modes and their slopes", "known_error": "We haven't tested a magnet's slopes against measurement, but in 14 insulators without moments, half of 62 measured slopes, all under 10 cm⁻¹ per GPa, were met within 0.4."}, "notes": ["A Grüneisen parameter is −d ln ν/d ln V, and a slope is that times the frequency over the bulk modulus, both at zero pressure and 0 K.", "In our tests, two codes' Grüneisen parameters differed by up to 0.15 for lines above 170 cm⁻¹, and mostly by up to 0.4 for those from 90 to 150, and none under 90 was compared. For a line near 90 cm⁻¹ that pressure softens fast, they were −5.9 and −4.4.", "Polar modes are taken at their transverse frequencies.", "The magnetic order lowers the symmetry, and so splits some lines. Their means are given.", "The values leave out spin–orbit coupling.", "The remaining notes are on the crystal's structure and ground state.", "With spin–orbit coupling a gap in r²SCAN is usually too narrow, so it needn't be nearer the real one than the gap without.", "The magnetic orders were compared without spin–orbit coupling, which is strong on Ir, and can change which is lowest.", "r²SCAN can choose the wrong magnetic order, or give one to a crystal that really has none."], "caution": "The crystal's structure or ground state is in some doubt; see the notes after the results.", "structure": {"cell": {"a": 9.59, "c": 9.107}, "sites": [["Lu", "18f", 0.0408, 0.2541, 0.6431], ["Ir", "3a", 0, 0, 0], ["O", "18f", 0.0311, 0.2217, 0.399], ["O", "18f", 0.0381, 0.1879, 0.8871]], "relaxed_in": "r²SCAN", "starting_structure": "a guess, made by putting other elements into another crystal's structure, and relaxing or resizing it with learned potentials"}, "values": {"highest_mode_slope_cm-1_per_GPa": 4.3, "highest_mode_gruneisen_parameter": 0.99, "least_gruneisen_parameter_of_modes_from_50_cm-1": 0.86, "modes": [{"frequency_cm-1": 83, "symmetry": "Eg", "allowed_in": "Raman", "gruneisen_parameter": 2.0, "slope_cm-1_per_GPa": 1.0, "kinetic_energy_and_motion": "Lu 94%"}, {"frequency_cm-1": 94, "symmetry": "Au", "allowed_in": "infrared", "gruneisen_parameter": 1.9, "slope_cm-1_per_GPa": 1.1, "kinetic_energy_and_motion": "Lu 95%"}, {"frequency_cm-1": 106, "symmetry": "Eu", "allowed_in": "infrared", "gruneisen_parameter": 2.3, "slope_cm-1_per_GPa": 1.5, "kinetic_energy_and_motion": "Lu 79%"}, {"frequency_cm-1": 108, "symmetry": "Ag", "allowed_in": "Raman", "gruneisen_parameter": 2.1, "slope_cm-1_per_GPa": 1.4, "kinetic_energy_and_motion": "Lu 95%"}, {"frequency_cm-1": 117, "symmetry": "Eg", "allowed_in": "Raman", "gruneisen_parameter": 2.1, "slope_cm-1_per_GPa": 1.5, "kinetic_energy_and_motion": "Lu 97%"}, {"frequency_cm-1": 124, "symmetry": "Ag", "allowed_in": "Raman", "gruneisen_parameter": 1.3, "slope_cm-1_per_GPa": 1.0, "kinetic_energy_and_motion": "Lu 96%"}, {"frequency_cm-1": 142, "symmetry": "Eu", "allowed_in": "infrared", "gruneisen_parameter": 2.2, "slope_cm-1_per_GPa": 1.9, "kinetic_energy_and_motion": "Lu 40%, Ir 33%, O 27%"}, {"frequency_cm-1": 152, "symmetry": "Au", "allowed_in": "infrared", "gruneisen_parameter": 1.6, "slope_cm-1_per_GPa": 1.5, "kinetic_energy_and_motion": "Ir 64%, Lu 27%"}, {"frequency_cm-1": 156, "symmetry": "Ag", "allowed_in": "Raman", "gruneisen_parameter": 1.6, "slope_cm-1_per_GPa": 1.5, "kinetic_energy_and_motion": "Lu 89%"}, {"frequency_cm-1": 165, "symmetry": "Eu", "allowed_in": "infrared", "gruneisen_parameter": 1.1, "slope_cm-1_per_GPa": 1.1, "kinetic_energy_and_motion": "Lu 93%"}, {"frequency_cm-1": 183, "symmetry": "Au", "allowed_in": "infrared", "gruneisen_parameter": 1.29, "slope_cm-1_per_GPa": 1.4, "kinetic_energy_and_motion": "Lu 93%"}, {"frequency_cm-1": 188, "symmetry": "Eg", "allowed_in": "Raman", "gruneisen_parameter": 1.69, "slope_cm-1_per_GPa": 1.9, "kinetic_energy_and_motion": "Lu 75%, O 25%"}, {"frequency_cm-1": 240, "symmetry": "Ag", "allowed_in": "Raman", "gruneisen_parameter": 1.72, "slope_cm-1_per_GPa": 2.5, "kinetic_energy_and_motion": "O 84%, Lu 16%"}, {"frequency_cm-1": 245, "symmetry": "Eg", "allowed_in": "Raman", "gruneisen_parameter": 1.76, "slope_cm-1_per_GPa": 2.6, "kinetic_energy_and_motion": "O 74%, Lu 26%"}, {"frequency_cm-1": 276, "symmetry": "Eu", "allowed_in": "infrared", "gruneisen_parameter": 1.36, "slope_cm-1_per_GPa": 2.3, "kinetic_energy_and_motion": "O 86%"}, {"frequency_cm-1": 280, "symmetry": "Au", "allowed_in": "infrared", "gruneisen_parameter": 1.31, "slope_cm-1_per_GPa": 2.2, "kinetic_energy_and_motion": "O 91%"}, {"frequency_cm-1": 344, "symmetry": "Eg", "allowed_in": "Raman", "gruneisen_parameter": 1.2, "slope_cm-1_per_GPa": 2.5, "kinetic_energy_and_motion": "O 97%"}, {"frequency_cm-1": 344, "symmetry": "Au", "allowed_in": "infrared", "gruneisen_parameter": 1.24, "slope_cm-1_per_GPa": 2.6, "kinetic_energy_and_motion": "O 93%"}, {"frequency_cm-1": 352, "symmetry": "Eu", "allowed_in": "infrared", "gruneisen_parameter": 1.43, "slope_cm-1_per_GPa": 3.1, "kinetic_energy_and_motion": "O 88%"}, {"frequency_cm-1": 360, "symmetry": "Ag", "allowed_in": "Raman", "gruneisen_parameter": 1.14, "slope_cm-1_per_GPa": 2.5, "kinetic_energy_and_motion": "O 100%"}, {"frequency_cm-1": 382, "symmetry": "Eu", "allowed_in": "infrared", "gruneisen_parameter": 1.16, "slope_cm-1_per_GPa": 2.7, "kinetic_energy_and_motion": "O 89%"}, {"frequency_cm-1": 386, "symmetry": "Au", "allowed_in": "infrared", "gruneisen_parameter": 1.24, "slope_cm-1_per_GPa": 2.9, "kinetic_energy_and_motion": "O 97%"}, {"frequency_cm-1": 396, "symmetry": "Eg", "allowed_in": "Raman", "gruneisen_parameter": 1.32, "slope_cm-1_per_GPa": 3.2, "kinetic_energy_and_motion": "O 98%"}, {"frequency_cm-1": 399, "symmetry": "Ag", "allowed_in": "Raman", "gruneisen_parameter": 0.86, "slope_cm-1_per_GPa": 2.1, "kinetic_energy_and_motion": "O 99%"}, {"frequency_cm-1": 419, "symmetry": "Au", "allowed_in": "infrared", "gruneisen_parameter": 1.35, "slope_cm-1_per_GPa": 3.4, "kinetic_energy_and_motion": "O 95%"}, {"frequency_cm-1": 422, "symmetry": "Eg", "allowed_in": "Raman", "gruneisen_parameter": 1.06, "slope_cm-1_per_GPa": 2.7, "kinetic_energy_and_motion": "O 99%"}, {"frequency_cm-1": 438, "symmetry": "Eu", "allowed_in": "infrared", "gruneisen_parameter": 1.24, "slope_cm-1_per_GPa": 3.3, "kinetic_energy_and_motion": "O 94%"}, {"frequency_cm-1": 488, "symmetry": "Ag", "allowed_in": "Raman", "gruneisen_parameter": 1.49, "slope_cm-1_per_GPa": 4.4, "kinetic_energy_and_motion": "O 99%"}, {"frequency_cm-1": 528, "symmetry": "Au", "allowed_in": "infrared", "gruneisen_parameter": 1.45, "slope_cm-1_per_GPa": 4.7, "kinetic_energy_and_motion": "O 98%"}, {"frequency_cm-1": 558, "symmetry": "Ag", "allowed_in": "Raman", "gruneisen_parameter": 1.28, "slope_cm-1_per_GPa": 4.3, "kinetic_energy_and_motion": "O 99%"}, {"frequency_cm-1": 563, "symmetry": "Eu", "allowed_in": "infrared", "gruneisen_parameter": 1.31, "slope_cm-1_per_GPa": 4.5, "kinetic_energy_and_motion": "O 96%; stretches Ir–O"}, {"frequency_cm-1": 582, "symmetry": "Eg", "allowed_in": "Raman", "gruneisen_parameter": 1.67, "slope_cm-1_per_GPa": 5.9, "kinetic_energy_and_motion": "O 100%; stretches Ir–O"}, {"frequency_cm-1": 596, "symmetry": "Eu", "allowed_in": "infrared", "gruneisen_parameter": 1.13, "slope_cm-1_per_GPa": 4.1, "kinetic_energy_and_motion": "O 97%"}, {"frequency_cm-1": 600, "symmetry": "Au", "allowed_in": "infrared", "gruneisen_parameter": 0.98, "slope_cm-1_per_GPa": 3.6, "kinetic_energy_and_motion": "O 96%"}, {"frequency_cm-1": 659, "symmetry": "Eg", "allowed_in": "Raman", "gruneisen_parameter": 1.13, "slope_cm-1_per_GPa": 4.5, "kinetic_energy_and_motion": "O 99%"}, {"frequency_cm-1": 714, "symmetry": "Ag", "allowed_in": "Raman", "gruneisen_parameter": 0.99, "slope_cm-1_per_GPa": 4.3, "kinetic_energy_and_motion": "O 100%; stretches Ir–O"}], "bulk_modulus_GPa": 165, "percent_change_of_axes_for_1_percent_of_volume": {"a": 0.33, "c": 0.35}}, "ground_state": {"method": "r²SCAN", "program": "dft", "energy_above_hull_meV_per_atom": 0, "magnetic_order": "antiferromagnetic"}, "notes_on_the_results": {"notes": ["A separate calculation of its harmonic spectrum, by frozen waves, found no imaginary mode at its own wavevectors.", "The remaining notes are on the crystal's structure and ground state.", "The ground state's band edges weren't searched for again with spin–orbit coupling, so its gap with that may be too wide.", "Without a U, the gap in r²SCAN of a compound with moments on an open d shell can be several times too narrow."]}, "run_times": {"this_property": ["r²SCAN relaxation in a fixed cell, 9 runs (38 atoms, 100 k-points, spin-polarised): from 2.0 min (3 steps) to 4.7 min (5 steps) on 16 vCPUs (AMD EPYC), summing to 32 min.", "r²SCAN finite-difference Γ-point phonons with their ground state, 3 runs (38 atoms, 60 k-points, spin-polarised): 40 to 77 min each on 16 vCPUs (AMD EPYC), summing to 2.7 h.", "Together these used 52 vCPU-hours."]}}